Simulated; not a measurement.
{"formula": "WMoO6", "space_group": "Amm2", "property": "infrared spectrum", "method": {"name": "r²SCAN, from the harmonic vibrations at Γ and the Born charges", "program": "dft", "known_error": "In our tests of r²SCAN on 200 measured infrared and Raman lines of 41 crystals, half of the frequencies were within 1.6% and nine in ten within 7%, soft ones worst, but no intensity was compared with a measurement."}, "notes": ["By symmetry, the optical modes are 3A2, seen in Raman spectra alone; and 7A1 + 5B1 + 6B2, seen in both Raman and infrared spectra.", "The lines are at their harmonic, transverse frequencies. Stability away from Γ wasn't calculated. Only some are described one by one, mostly the strongest. Intensities are areas, averaged over directions and for a mole of the formula as it's written. A relative one has the largest as 100. Brackets give the direction of the field that is absorbed. Only the main shares of the kinetic energy are given. A line with no motion named may still stretch bonds.", "The values leave out spin–orbit coupling.", "The remaining notes are on the crystal's structure and ground state.", "The gap in r²SCAN is typically 20 to 30% too narrow, by our tests."], "caution": "Some of these results are doubtful; see the notes after them.", "values": {"infrared_active_lines": 18, "strongest_line_cm-1": 121, "its_intensity_km_per_mol": 5362, "total_intensity_km_per_mol": 18390, "highest_polar_longitudinal_frequency_cm-1": 998, "lines": [{"frequency_cm-1": 85, "symmetry": "B2 (∥ b)", "relative_intensity": 0, "raman_active": true, "kinetic_energy": "Mo 40%, W 31%, O 28%"}, {"frequency_cm-1": 121, "symmetry": "B1 (∥ a)", "relative_intensity": 100, "raman_active": true, "kinetic_energy": "O 76%, W 15%"}, {"frequency_cm-1": 345, "symmetry": "A1 (∥ c)", "relative_intensity": 6, "raman_active": true, "kinetic_energy": "O 77%, Mo 23%"}, {"frequency_cm-1": 347, "symmetry": "B2 (∥ b)", "relative_intensity": 14, "raman_active": true, "kinetic_energy": "O 80%"}, {"frequency_cm-1": 584, "symmetry": "B1 (∥ a)", "relative_intensity": 85, "raman_active": true, "kinetic_energy": "O 100%", "motion": "stretches W–O and Mo–O"}, {"frequency_cm-1": 720, "symmetry": "B2 (∥ b)", "relative_intensity": 33, "raman_active": true, "kinetic_energy": "O 95%", "motion": "stretches W–O"}, {"frequency_cm-1": 767, "symmetry": "B2 (∥ b)", "relative_intensity": 46, "raman_active": true, "kinetic_energy": "O 89%", "motion": "stretches Mo–O"}, {"frequency_cm-1": 803, "symmetry": "A1 (∥ c)", "relative_intensity": 28, "raman_active": true, "kinetic_energy": "O 96%", "motion": "stretches W–O"}, {"frequency_cm-1": 860, "symmetry": "A1 (∥ c)", "relative_intensity": 20, "raman_active": true, "kinetic_energy": "O 92%", "motion": "stretches Mo–O"}, {"frequency_cm-1": 985, "symmetry": "A1 (∥ c)", "relative_intensity": 0, "raman_active": true, "kinetic_energy": "O 100%", "motion": "stretches W–O and Mo–O"}], "all_absorbing_lines_cm-1": [85, 121, 122, 231, 262, 283, 284, 312, 322, 345, 347, 450, 584, 720, 767, 803, 860, 985], "their_relative_intensities": [0, 100, 0, 0, 2, 2, 1, 1, 5, 6, 14, 0, 85, 33, 46, 28, 20, 0]}, "structure": {"cell": {"a": 7.364, "b": 5.512, "c": 5.559}, "sites": [["W", "2a", 0, 0, 0], ["Mo", "2b", 0.5, 0, 0.1482], ["O", "4c", 0.2509, 0, 0.0694], ["O", "4d", 0, 0.2455, 0.7965], ["O", "4e", 0.5, 0.2444, 0.3425]], "relaxed_in": "r²SCAN", "starting_structure": "a calculated one from the Materials Project"}, "ground_state": {"method": "r²SCAN", "program": "dft", "energy_above_hull_meV_per_atom": 7, "magnetic_order": "none"}, "notes_on_the_results": {"notes": ["The second strongest line, at 584 cm⁻¹, is 85% as strong as the strongest, so a small error could make them change places.", "The Born charges, as means over directions and each element's atoms, are 8.50 for W, 7.78 for Mo and −2.71 for O."]}, "run_times": {"this_property": ["r²SCAN DFPT Γ-point phonons, permittivity and Born charges with their ground state (8 atoms, 128 k-points, 128-point k-mesh for the field's response in a reduced basis): 2.1 min on 16 vCPUs (AMD EPYC)."]}}